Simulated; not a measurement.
{"formula": "CaVMnP2", "space_group": "I-4m2", "property": "magnetic moments under pressure", "method": {"name": "r²SCAN, from cells of slightly less and more volume with the shape and atoms relaxed, at 0 K", "program": "dft", "known_error": "In our tests of r²SCAN on three strongly magnetic metals, the net moment's fall with pressure was within 12% of the measured one in two of them, but three times too small in YFe₂, and in 29 crystals whose d ln m/d ln V was 1 or more, another meta-GGA found no magnetic order in half, and typically differed by a factor of two in the rest."}, "notes": ["r²SCAN can give V, Cr or Mn moments that are too large, or that the real metal lacks, and may then make it far too soft. In one test, on ten metals in which a third or more of the atoms were of those elements and had at least 1 μB, three bulk moduli were 24 to 43% below the measured ones, and the rest within 18%.", "The remaining notes are on the crystal's structure and ground state.", "r²SCAN can give a metal moments that are too large, or that the real one lacks, and can choose the wrong order."], "structure": {"cell": {"a": 3.857, "c": 11.872}, "sites": [["Ca", "2a", 0, 0, 0], ["V", "2c", 0, 0.5, 0.25], ["Mn", "2d", 0, 0.5, 0.75], ["P", "4e", 0, 0, 0.3686]], "relaxed_in": "r²SCAN", "starting_structure": "a calculated one from the Alexandria database"}, "values": {"log_moment_slope_with_log_volume": 0.85, "hydrostatic_bulk_modulus_GPa": 56.1}, "ground_state": {"method": "r²SCAN", "program": "dft", "energy_above_hull_meV_per_atom": 82, "magnetic_order": "ferrimagnetic"}, "notes_on_the_results": {"notes": ["With 2% less and more volume (steps of 0.02 in ln V), and the shape and atoms relaxed, in the same magnetic order, the pressure changes by +1.15 and −1.10 GPa, which is a bulk modulus of 56.1 GPa. Each 1% of volume changes a by 0.20% and c by 0.60%.", "The integral of the spin density's size, which is 1.13 μB per atom, changes by −1.73% when squeezed and by +1.66% when stretched, so d ln m/d ln V is 0.85. The net moment changes by −0.021 and +0.016 μB per formula unit."]}, "run_times": {"this_property": ["r²SCAN relaxation in a fixed cell, 7 runs (5 atoms, 972 k-points, spin-polarised): from 10 s (1 step) to 28 s (3 steps) on 16 vCPUs (Intel Xeon), summing to 1.9 min."]}}